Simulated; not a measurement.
{"formula": "SbOF", "space_group": "Pnma", "property": "Seebeck coefficient against doping and temperature", "of": {"carriers": "holes"}, "method": {"name": "Boltzmann equation at a constant relaxation time, on HSE06's bands with spin–orbit coupling, as our own script fitted them to its levels and r²SCAN's", "program": "The DFT code and BoltzTraP2 26.3.1", "known_error": "In our only tests with gaps over 1 eV in r²SCAN, on three oxides and TiCoSb, whose gaps reach 2.2 eV, it fell short of all 14 measured coefficients, typically by a third. Our checks add no k-points between the lines that a note describes, so a value can occasionally be off by several times what they show, above all where many bands cross near an edge, as in a supercell."}, "notes": ["Each mass is that of one parabolic band with as many holes and the same conductivity or Seebeck coefficient.", "The values without an axis are for grains of all orientations side by side.", "While one sign of carrier conducts, the coefficient depends on how the relaxation time changes with energy, and not on its length. The second set of values has scattering in proportion to the density of states, which in doped crystals missed measurements by more, nearly always falling short, and sometimes had the wrong sign.", "The highest power factor is sought among the dopings of 10¹⁷ to 10²¹ per cm³ that give the coefficient the carriers' own sign, and leave the Fermi level within 0.5 eV of the gap.", "Doping only moves the Fermi level in the static crystal's bands, which is crude at 10²¹ per cm³. Phonon drag and polarons are left out, and whether the crystal can be so doped or so heated isn't calculated.", "The remaining notes are on the crystal's structure and ground state.", "The gap in r²SCAN+rVV10 is typically 20 to 30% too narrow, by our tests."], "values": {"net_doping_per_cm3": [1e+18, 1e+19, 1e+20, 1e+21], "seebeck_coefficient_microvolt_per_K": {"300 K": [533, 336, 151, 37], "600 K": [616, 419, 225, 72], "900 K": [666, 468, 273, 103]}, "seebeck_coefficient_with_scattering_by_density_of_states_microvolt_per_K": {"300 K": [497, 300, 120, 14], "600 K": [576, 378, 186, 34], "900 K": [620, 422, 227, 57]}, "seebeck_coefficient_by_axis_microvolt_per_K": {"a": {"300 K": [554, 356, 166, null], "600 K": [630, 431, 235, null], "900 K": [664, 465, 267, 68]}, "b": {"300 K": [531, 334, 149, 37], "600 K": [614, 416, 224, 73], "900 K": [665, 467, 272, 104]}, "c": {"300 K": [533, 336, 150, 38], "600 K": [617, 419, 226, 75], "900 K": [668, 470, 274, 106]}}, "conductivity_over_relaxation_time_1e18_per_ohm_m_s": {"300 K": [0.029, 0.29, 2.8, 25], "600 K": [0.028, 0.28, 2.7, 24], "900 K": [0.026, 0.26, 2.6, 23]}, "conductivity_over_relaxation_time_by_axis_1e18_per_ohm_m_s": {"a": {"300 K": [0.0055, 0.055, 0.6, null], "600 K": [0.0061, 0.061, 0.63, null], "900 K": [0.0059, 0.059, 0.59, 4.8]}, "b": {"300 K": [0.044, 0.44, 4.3, 36], "600 K": [0.041, 0.41, 4.1, 35], "900 K": [0.039, 0.39, 3.8, 33]}, "c": {"300 K": [0.037, 0.37, 3.6, 32], "600 K": [0.035, 0.35, 3.5, 31], "900 K": [0.034, 0.34, 3.3, 30]}}, "fermi_level_below_the_valence_band_top_eV": {"300 K": [-0.1, -0.04, 0.04, 0.26], "600 K": [-0.25, -0.13, 0.01, 0.25], "900 K": [-0.42, -0.24, -0.05, 0.23]}, "conductivity_mass_in_electron_masses": {"300 K": [0.98, 0.98, 0.99, 1.1], "600 K": [1.0, 1.0, 1.0, 1.2], "900 K": [1.1, 1.1, 1.1, 1.2]}, "seebeck_mass_in_electron_masses": {"300 K": [1.4, 1.4, 1.3, 1.2], "600 K": [1.3, 1.3, 1.3, 1.2], "900 K": [1.3, 1.3, 1.3, 1.2]}, "highest_power_factor_over_relaxation_time_1e10_W_per_m_K2_s": {"300 K": 6.4, "600 K": 16, "900 K": 26}, "doping_at_that_power_factor_per_cm3": {"300 K": 1e+20, "600 K": 3e+20, "900 K": 5e+20}, "seebeck_coefficient_at_that_power_factor_microvolt_per_K": {"300 K": 145, "600 K": 149, "900 K": 152}, "gap_of_these_bands_eV": 4.16}, "structure": {"cell": {"a": 8.861, "b": 4.074, "c": 5.36}, "sites": [["Sb", "4c", 0.0718, 0.25, 0.2188], ["O", "4c", 0.4426, 0.25, 0.5891], ["F", "4c", 0.2666, 0.25, 0.0428]], "relaxed_in": "r²SCAN+rVV10", "starting_structure": "a measured one from the Crystallography Open Database"}, "ground_state": {"method": "r²SCAN+rVV10", "program": "dft", "energy_above_hull_meV_per_atom": 0, "magnetic_order": "none"}, "notes_on_the_results": {"notes": ["The bands are r²SCAN's, corrected by a fit to HSE06's own levels at 47 k-points. Near the edges the fit misses a point that is left out of it by about 1 meV, on average.", "The bands have a gap of 4.16 eV, against a gap of 3.54 eV in r²SCAN with spin–orbit coupling.", "Within 0.3 eV of their top, the valence bands have maxima at Γ (one valley).", "The sums count the calculated bands' states within 1.2 eV of the band edges, with BoltzTraP2's limit on the Fermi function's argument (fd._FD_XMAX) set to 60. For the second set, our script finds the mean squared velocity at each energy in bins of 0.005 meV, on up to eight randomly shifted k-meshes.", "BoltzTraP2 interpolated the bands from 641 k-points that symmetry leaves distinct, and misses further points near the edges by about 1 meV. The crystal's lattice planes lie up to 8.9 Å apart, so each k-point near a band edge was put on a line of 12 across the zone, at right angles to those planes. As a check, the sums were repeated with lines of half as many, and with a Fourier series that is smoother from one line to the next, each time with other random shifts. That changes the given tables of Seebeck coefficients and conductivities by 5% or less, with a coefficient's size taken as at least 86 μV/K and at most 500. Any that it changes by over 5%, or doesn't give, is null, as is an axis's coefficient wherever its conductivity is. So is any mass or power factor that rests on one, or itself changes by over 10%, or whose best doping isn't settled."]}, "run_times": {"this_property": ["r²SCAN single point, 2 runs (12 atoms): 7 s (48 k-points) and 9 s (180 k-points) on 4 vCPUs (AMD EPYC).", "r²SCAN single point with band energies, 3 runs (12 atoms, 48 k-points): from 9 s (bands at 6 k-points) to 19 s (bands at 84 k-points) on 4 vCPUs (AMD EPYC), summing to 40 s.", "r²SCAN+SOC single point with band energies, 7 runs (12 atoms, 48 k-points): from 8 s (bands at 9 k-points) to 22 s (bands at 86 k-points) on 16 vCPUs (AMD EPYC), summing to 99 s.", "Gaussian-process model of a hybrid's correction to the bands, 3 runs: 1 s each on 4 vCPUs (Intel Xeon), summing to 3 s.", "HSE06+SOC single point with band energies, 2 runs (12 atoms, 16 k-points, light settings): 97 s (bands at 17 k-points) and 99 s (bands at 21 k-points) on 16 vCPUs (AMD EPYC).", "r²SCAN+SOC single point with band energies, 4 runs (12 atoms, 48 k-points): from 40 s (bands at 100 k-points) to 46 s (bands at 101 k-points) on 16 vCPUs (Intel Xeon), summing to 2.8 min.", "BoltzTraP2, band interpolation and Boltzmann transport, 3 runs (12 atoms, 8 bands): from 29 s to 49 s (both of those: 641 irreducible k-points) on 4 vCPUs (AMD EPYC), summing to 2.1 min.", "BoltzTraP2, band interpolation and search for valleys (12 atoms, 8 bands, 245 irreducible k-points): 14 s on 4 vCPUs (AMD EPYC).", "Together these used 2.3 vCPU-hours."]}}